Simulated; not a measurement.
{"formula": "TlFe2Br6", "space_group": "C2", "property": "electric field gradients and quadrupole couplings", "method": {"name": "r²SCAN+U+rVV10 (U = 2.5 eV on Fe)", "program": "dft", "known_error": "In our tests on 74 crystals, none a known magnet or with a U, 83 quadrupole couplings lay typically 10% from the measured ones, but small ones can be far off, and in four salts with nearly degenerate d orbitals Fe's Mössbauer splittings were mostly 1.6 to 3 times too large."}, "notes": ["The gradients are for atoms at rest. Vzz is the tensor's principal value of largest size. A coupling is the size of eQVzz/h, for the isotope's tabulated quadrupole moment Q (Stone, IAEA, INDC(NDS)-0833, 2021). A site's number counts its element's sites in the structure's order.", "Spin–orbit coupling is left out, which can move the gradients at and beside Tl. In our tests it moved some heavy elements' by next to nothing, and Bi's in Bi₂Se₃ by over half.", "We haven't compared a gradient at Tl1 and Tl2 with measurement, so the known error doesn't cover it.", "The gradients are those of the magnetic state, whose order, uneven filling of the orbitals or slight distortion can give a site a gradient or an asymmetry that the structure's symmetry forbids. Where it makes a site's atoms differ, the largest is given. An NQR line leaves out the hyperfine field of that order, which would split it.", "The remaining notes are on the crystal's structure and ground state.", "In our tests on five chlorides and bromides, the gap in r²SCAN with a U was up to 1.5 eV too narrow.", "r²SCAN+U+rVV10 can choose the wrong magnetic order, or give one to a crystal that really has none.", "With a U, an order of the d orbitals can distort a crystal far more than it really does."], "caution": "Some of these results are doubtful; see the notes after them.", "values": {"sites": {"Tl1": {"Vzz_1e21_V_per_m2": -9.16, "asymmetry": 0.38}, "Tl2": {"Vzz_1e21_V_per_m2": 6.62, "asymmetry": 0.62}, "Fe1": {"Vzz_1e21_V_per_m2": -2.29, "asymmetry": 0.87}, "Fe2": {"Vzz_1e21_V_per_m2": 14.4, "asymmetry": 0.29}, "Br1": {"Vzz_1e21_V_per_m2": 20.1, "asymmetry": 0.34, "Vzz_axis": "towards a neighbouring Fe", "isotope": "79Br", "quadrupole_coupling_size_MHz": 150, "highest_NQR_line_MHz": 76.4}, "Br2": {"Vzz_1e21_V_per_m2": 21.9, "asymmetry": 0.28, "Vzz_axis": "towards a neighbouring Fe", "isotope": "79Br", "quadrupole_coupling_size_MHz": 164, "highest_NQR_line_MHz": 82.9}, "Br3": {"Vzz_1e21_V_per_m2": 16.2, "asymmetry": 0.27, "Vzz_axis": "towards a neighbouring Fe", "isotope": "79Br", "quadrupole_coupling_size_MHz": 121, "highest_NQR_line_MHz": 61.2}, "Br4": {"Vzz_1e21_V_per_m2": 21.1, "asymmetry": 0.2, "Vzz_axis": "towards a neighbouring Fe", "isotope": "79Br", "quadrupole_coupling_size_MHz": 157, "highest_NQR_line_MHz": 79.2}, "Br5": {"Vzz_1e21_V_per_m2": 20.6, "asymmetry": 0.9, "Vzz_axis": "at 19° to its shortest bond (to Fe)", "isotope": "79Br", "quadrupole_coupling_size_MHz": 154, "highest_NQR_line_MHz": 86.5}, "Br6": {"Vzz_1e21_V_per_m2": 18.2, "asymmetry": 0.97, "isotope": "79Br", "quadrupole_coupling_size_MHz": 136, "highest_NQR_line_MHz": 77.9}}}, "structure": {"cell": {"a": 13.581, "b": 13.98, "c": 6.585, "beta": 98.45}, "sites": [["Tl", "2a", 0, 0, 0], ["Tl", "2b", 0, 0.2354, 0.5], ["Fe", "4c", 0.1925, 0.5398, 0.5101], ["Fe", "4c", 0.1948, 0.703, 0.9961], ["Br", "4c", 0.1046, 0.8273, 0.8099], ["Br", "4c", 0.1244, 0.4078, 0.3281], ["Br", "4c", 0.1273, 0.2071, 0.9556], ["Br", "4c", 0.1333, 0.0329, 0.4619], ["Br", "4c", 0.1335, 0.6843, 0.342], ["Br", "4c", 0.1401, 0.5403, 0.8408]], "relaxed_in": "r²SCAN+U+rVV10 (U = 2.5 eV on Fe)", "starting_structure": "a calculated one from the Alexandria database"}, "ground_state": {"method": "r²SCAN+U+rVV10", "program": "dft", "energy_above_hull_meV_per_atom": 94, "magnetic_order": "antiferromagnetic"}, "notes_on_the_results": {"notes": ["By Löwdin's projections, Br2's p orbital along the axis of Vzz holds 1.68 electrons, and the two across it 1.87 each on average; Br4's p orbital along the axis of Vzz holds 1.70 electrons, and the two across it 1.86 each on average; Br5's p orbital along the axis of Vzz holds 1.72 electrons, and the two across it 1.88 each on average. These counts move charge from anions to cations, so they compare only between sites with like neighbours, and to about 0.03 electron. In our tests an imbalance of under 0.2 electron followed the gradient poorly.", "Where the asymmetry is near 1, Vzz's sign and axis say little.", "The remaining notes are on the crystal's structure and ground state.", "The crystal's relaxation began in space group C2/c with 18 atoms in the primitive cell, and didn't keep that symmetry.", "The electrons with a U may settle in several states, and this is the lowest that a search found in this cell."]}, "run_times": {"this_property": ["r²SCAN+U+rVV10 single point with electric field gradients (36 atoms, 40 k-points, spin-polarised): 3.6 min on 16 vCPUs (Intel Xeon).", "r²SCAN+U+rVV10 single point (36 atoms, 40 k-points, spin-polarised): 5.5 min on 16 vCPUs (Intel Xeon).", "Together these used 2.4 vCPU-hours."]}}